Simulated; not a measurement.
{"formula": "Mn4OF6", "space_group": "P4_2/nmc", "property": "dielectric response", "method": {"name": "r²SCAN+U (U = 1.7 eV on Mn) finite displacements for the vibrations and the Born charges, by forces and Berry phases, and HSE06 perturbation theory for the electronic permittivity, at 0 K, in its magnetic order and averaged over that order's domains", "program": "dft", "known_error": "In our tests of this method on magnetic insulators in which HSE06 gave a value, most of them with a U, the electronic permittivity was typically 5% from the measured one (12 crystals, whose mean errors reached 10%), and the static one typically 7% (15, many measured at room temperature, whose mean errors reached 21%)."}, "notes": ["Perturbation theory here doesn't take r²SCAN with spin, so the electronic permittivity is HSE06's, on the same structure.", "The indices and the reflectance, at normal incidence, hold well below the gap and above the vibrations, and the polarisability is by Clausius and Mossotti's relation. A single permittivity is a mean over directions, and the single index and the reflectance follow from the mean electronic permittivity. The principal indices are listed lowest first, and the birefringence is their spread.", "Tensors have x along a and y in the plane of a and b, and a Born tensor is that of the atom at its site's listed position, with a row for each direction of the field. An element's sites are numbered in the structure's order.", "The listed frequencies are harmonic, at Γ and transverse, with each degenerate set given once. Stability away from Γ wasn't calculated.", "The remaining notes are on the crystal's structure and ground state.", "In our tests on five chlorides and bromides, the gap in r²SCAN with a U was up to 1.5 eV too narrow. We have tested no fluoride, whose gap may be several eV too narrow.", "r²SCAN+U can choose the wrong magnetic order, or give one to a crystal that really has none."], "caution": "The crystal's structure or ground state is in some doubt; see the notes after the results.", "values": {"static_permittivity": 11.5, "electronic_permittivity": 2.65, "ionic_permittivity": 8.83, "refractive_index": 1.63, "principal_refractive_indices": [1.62, 1.633, 1.633], "birefringence": 0.013, "reflectance_below_the_gap": 0.057, "electronic_polarisability_Å3_per_formula_unit": 11.2, "static_permittivity_tensor": [[12.1, 0, 0], [0, 12.1, 0], [0, 0, 10.3]], "electronic_permittivity_tensor": [[2.67, 0, 0], [0, 2.67, 0], [0, 0, 2.63]], "born_charges_e": [{"site": "Mn", "mean": 2.35, "tensor": [[2.33, 0, 0], [0, 2.39, -0.24], [0, -0.21, 2.33]]}, {"site": "O", "mean": -1.82, "tensor": [[-1.95, 0, 0], [0, -1.95, 0], [0, 0, -1.54]]}, {"site": "F1", "mean": -1.25, "tensor": [[-1.32, 0, 0], [0, -1.2, 0], [0, 0, -1.23]]}, {"site": "F2", "mean": -1.27, "tensor": [[-1.24, 0.07, 0.14], [0.07, -1.24, 0.14], [0.12, 0.12, -1.33]]}], "infrared_active_frequencies_cm-1": [106, 126, 136, 163, 180, 211, 227, 261, 278, 353, 431, 434, 493], "permittivity_that_each_adds": [2.25, 0.21, 0.18, 0.11, 1.52, 0.41, 2.68, 0.44, 0.3, 0.38, 0.1, 0.02, 0.22], "other_optical_frequencies_cm-1": [90, 107, 112, 125, 128, 129, 144, 155, 169, 175, 178, 178, 192, 201, 206, 217, 223, 233, 239, 269, 275, 277, 303, 327, 328, 335, 348, 348, 405, 426, 429, 430, 508], "highest_polar_longitudinal_frequency_cm-1": 556}, "structure": {"origin_choice": 2, "cell": {"a": 7.169, "c": 5.151}, "sites": [["Mn", "8g", 0.25, 0.0003, 0.0557], ["O", "2a", 0.75, 0.25, 0.75], ["F", "4d", 0.25, 0.25, 0.3325], ["F", "8f", 0.5409, 0.4591, 0.25]], "relaxed_in": "r²SCAN+U (U = 1.7 eV on Mn)", "starting_structure": "a calculated one from the Materials Project"}, "ground_state": {"method": "r²SCAN+U", "program": "dft", "energy_above_hull_meV_per_atom": 4, "magnetic_order": "antiferromagnetic"}, "notes_on_the_results": {"notes": ["Of the 8.83 that the ions add to the mean permittivity, 2.68 comes from the vibration at 227 cm⁻¹ (kinetic energy 68% F and 32% Mn), 2.25 from that at 106 cm⁻¹ (82% F and 18% Mn) and 1.52 from that at 180 cm⁻¹ (54% Mn and 46% F). The polar vibrations' mean frequency, weighted by what each adds and taken over inverse squares, is 159 cm⁻¹.", "The lowest optical vibration's kinetic energy is 74% Mn and 26% F, and the highest one's 85% O.", "The structure's symmetry forbids piezoelectricity.", "For comparison, the crystal was relaxed again and calculated wholly in PBEsol, with a U of 3.9 eV on Mn. Its volume there is 0.6% larger. Its gap on the k-mesh is then 2.73 eV. That gives a mean electronic permittivity of 2.92 and a static one of 12.3, with the lowest vibration at 86 cm⁻¹. That relaxation, and any run in PBEsol with phonons or Berry phases, count in this record's times, but not in its values.", "The remaining notes are on the crystal's structure and ground state.", "Learned potentials relaxed some other structures of this formula and put them higher, and DFT didn't calculate them, so one may still be lower.", "In its magnetic order, a distortion shifts atoms by up to 0.02 Å, which is averaged out in the structure that is given."]}, "run_times": {"this_property": ["r²SCAN+U finite-difference Γ-point phonons with their ground state (22 atoms, 48 k-points, spin-polarised): 5.0 min on 16 vCPUs (AMD EPYC).", "r²SCAN+U single point with Berry-phase polarisation, 18 runs (22 atoms, 80 k-points, spin-polarised): 13 to 39 s each on 16 vCPUs, summing to 8.4 min.", "HSE06 single point (22 atoms, 8 k-points, spin-polarised): 61 s on 16 vCPUs (Intel Xeon).", "HSE06 DFPT permittivity and Born charges with their ground state (22 atoms, 8 k-points, further k-points of its own for the field's response, spin-polarised): 5.6 min on 16 vCPUs (AMD EPYC).", "PBEsol+U single point (22 atoms, 48 k-points, spin-polarised): 24 s on 4 vCPUs (AMD EPYC).", "PBEsol+U single point (22 atoms, 144 k-points, spin-polarised): 15 s on 16 vCPUs (AMD EPYC).", "PBEsol+U relaxation (22 atoms, 48 k-points, spin-polarised, 5 steps): 17 s on 16 vCPUs (AMD EPYC).", "PBEsol+U single point with band energies, 2 runs (22 atoms, 144 k-points, spin-polarised): 19 s (bands at 18 k-points) and 29 s (bands at 67 k-points) on 16 vCPUs (AMD EPYC).", "PBEsol+U DFPT Γ-point phonons, permittivity and Born charges with their ground state (22 atoms, 54 k-points, further k-points of its own for the field's response, spin-polarised): 2.8 min on 16 vCPUs (AMD EPYC).", "Together these used 6.5 vCPU-hours."]}}